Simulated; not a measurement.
{"material": "amorphous SiO₂/largely crystalline HfO₂ with an oxide layer of 50% Ge and 50% Sr", "family": "dipole layers between amorphous silica and largely crystalline hafnia", "design": {"dopant": "Ge", "codopant": "Sr", "share": 50}, "added_cations_1e14_per_cm2": {"Ge": 3.63, "Sr": 3.63}, "method": "Learned potentials made this structure. NEP89 quenched the two films, and PET-MAD relaxed them, and then, with every mass set to 25 u, melted the middle of the stack at 5000 K, held it at 3200 K for 4.5 ps, cooled it to 1400 K in 9 ps and then to 100 K, and relaxed it. r²SCAN at 500 eV (PAW, Γ point, dipole correction) then relaxed it for up to 12 steps, towards 0.12 eV/Å. Atoms tagged 0 stayed where the potentials put them, and those tagged 2 moved as one body. The undoped stacks' and crystalline oxides' values were calculated beforehand in the DFT code, with the same PAW files. A threshold shift is the vacuum step of a blank, which is the same stack with a layer of HfO₂, less this stack's.", "check_against_measurements": "This method missed its check: for six elements, differences between mean shifts were 0.32 V off, where 0.25 was allowed and predicting no change gives 0.44. That supports a large change's direction, and not its size. The other quantities are unchecked. No measured shift was compared for Ge. Measured with Sr alone, in other stacks: the most negative of five caps of unknown dose (Kirsch et al., Applied Physics Letters, 2008), whose shifts were 0.25 to 0.6 V in size (Sivasubramani et al., VLSI Symposium 2007).", "limits": "There is no silicon channel, gate metal or fixed charge, and the layer was put at the interface by hand. The potentials have no explicit long-range electrostatics. PET-MAD's energies favour large dipoles more than r²SCAN's do, so it probably exaggerates differences between layers. The slab's free faces can set its gap. The melt's height is fixed by an assumed volume for each oxide, which the added thickness mostly repeats.", "note": "This is one small glass. Its step scatters from glass to glass by 0.6 to 1.2 V, depending on the layer, so only the mean of many is a prediction. A state's shares are as the DFT code divides it among the atoms, and another division would give other shares.", "zero_of_the_shifts": "The blank only adds HfO₂ to HfO₂, which should shift nothing, yet its vacuum step lies 0.26 ± 0.05 V from that of the stack with no layer, for an unknown cause. So the zero of these shifts is unsure by about that much, and those from the blank were mostly more negative than the measured ones.", "threshold_shift_of_all_cells_V": {"mean": -0.64, "standard_error": 0.074, "cells": 128, "mean_from_the_stack_with_no_layer": -0.375}, "r2SCAN": {"vacuum_step_hafnia_less_silica_eV": -0.356, "slab_gap_eV": 2.291, "highest_filled_state_shares": {"O": 0.94, "Si": 0.0, "Hf": 0.04, "Sr": 0.02, "Ge": 0.0}, "lowest_empty_state_shares": {"O": 0.55, "Si": 0.08, "Hf": 0.0, "Sr": 0.01, "Ge": 0.35}, "threshold_shift_V": -1.324, "largest_force_left_eV_per_angstrom": 0.085, "dopants": {"Ge": {"effective_coordination_number": 3.89, "oxygen_bond_angstrom": 1.758, "share_of_its_oxygens_on_Si": 0.43, "share_of_its_oxygens_on_Hf": 0.43}, "Sr": {"effective_coordination_number": 4.63, "oxygen_bond_angstrom": 2.534, "share_of_its_oxygens_on_Si": 0.47, "share_of_its_oxygens_on_Hf": 0.53}}, "Si_O_Si_bridges": 43, "oxygens_on_one_Si": 10, "O_O_bonds": 0}, "structure_from_the_learned_potentials": {"cell_angstrom": [10.5, 10.5, 29.0], "elements": "O O Si O O Si O Si Si O O O Si O O O O O O O O O O Si O O O O O Si Si O Si Si O O O O Si O O O O Si Si O Si Si Si O O Si Si O Si O O O Si O O O Si O Si O O Si O O O Si O O Hf O O O Hf O Hf O O O O O O Hf O O Hf O O O O O Hf O Hf O Hf O Hf O Hf Hf O Hf Hf Hf O Hf O O Hf O O Hf O Hf O Hf O O O O O O O O Hf Hf O Hf O O O O Hf O Hf O O O O O O O Sr O Ge Ge Ge O O O O O O Sr Sr Ge O Sr", "tags": "10111001000001111011110001100110010111100010001010000010110100100001101012122121121112211211112112221122221222212121212211221221111211122221121211111111111111111111", "positions_angstrom": [[6.871, 7.194, 11.203], [4.267, 9.809, 8.685], [2.07, 1.392, 11.657], [9.748, 3.497, 13.593], [0.654, 2.305, 11.57], [1.011, 0.326, 6.638], [6.202, 9.382, 6.765], [7.334, 0.209, 11.95], [4.406, 6.244, 7.106], [1.91, 1.123, 5.536], [3.037, 5.492, 7.497], [6.726, 3.792, 5.077], [10.164, 8.204, 6.525], [1.185, 6.512, 9.798], [5.788, 10.177, 12.073], [1.643, 10.413, 12.319], [8.812, 3.599, 11.193], [7.624, 4.59, 7.495], [2.278, 8.954, 10.239], [7.069, 1.605, 11.118], [3.145, 2.152, 12.49], [2.565, 1.015, 10.122], [8.337, 10.475, 7.755], [10.288, 6.881, 9.066], [7.386, 8.302, 8.804], [1.827, 4.049, 9.265], [8.101, 9.572, 11.017], [5.408, 3.419, 7.359], [9.9, 5.67, 8.06], [2.158, 8.931, 11.862], [7.036, 6.903, 12.804], [10.489, 1.35, 7.343], [3.357, 1.663, 6.063], [1.86, 5.186, 10.439], [8.288, 2.269, 6.423], [1.328, 3.561, 15.498], [3.102, 5.228, 11.361], [4.465, 10.148, 14.341], [7.874, 8.128, 10.325], [9.252, 4.658, 5.573], [2.946, 2.609, 7.344], [0.332, 9.541, 5.912], [3.634, 8.576, 12.473], [2.288, 4.052, 7.672], [7.985, 3.82, 6.105], [8.599, 2.178, 9.059], [7.771, 2.769, 10.285], [4.647, 9.438, 7.144], [2.754, 10.164, 9.24], [0.233, 6.815, 5.89], [1.908, 10.267, 7.862], [6.268, 4.406, 8.348], [8.918, 1.454, 7.662], [4.84, 5.424, 5.741], [4.196, 1.08, 15.139], [10.433, 8.205, 8.139], [8.748, 7.164, 13.058], [6.57, 3.793, 9.815], [7.622, 9.087, 7.418], [9.263, 7.23, 10.277], [4.16, 0.255, 6.291], [5.475, 5.844, 8.315], [10.179, 3.482, 12.03], [4.175, 7.852, 6.897], [10.364, 5.351, 6.528], [8.543, 8.26, 6.366], [1.026, 4.237, 6.671], [4.992, 9.237, 13.11], [6.631, 5.52, 13.452], [4.233, 2.712, 5.147], [8.16, 0.516, 13.265], [5.255, 3.833, 5.762], [0.789, 2.37, 17.989], [6.76, 0.75, 23.863], [7.175, 2.486, 19.795], [6.763, 4.249, 23.873], [1.509, 0.748, 23.863], [8.604, 9.58, 18.271], [2.804, 9.49, 23.494], [0.466, 7.724, 20.22], [7.105, 6.003, 19.792], [9.53, 2.498, 22.104], [8.28, 0.772, 20.061], [0.602, 9.485, 18.243], [5.704, 0.802, 20.296], [9.202, 7.75, 23.915], [6.808, 5.996, 21.911], [4.459, 4.227, 18.71], [5.679, 4.277, 20.305], [6.805, 9.5, 21.906], [1.788, 5.997, 19.749], [0.419, 0.834, 20.184], [2.935, 0.758, 20.068], [5.686, 7.717, 20.155], [6.809, 2.506, 21.909], [0.47, 5.958, 18.223], [9.611, 4.322, 18.438], [1.557, 5.994, 21.911], [2.807, 2.494, 23.497], [6.761, 7.751, 23.864], [7.271, 9.513, 19.86], [8.222, 4.249, 19.981], [8.056, 9.496, 23.49], [4.277, 9.492, 22.104], [0.143, 0.748, 22.39], [8.057, 2.496, 23.494], [5.826, 2.583, 18.32], [8.057, 5.996, 23.496], [2.806, 5.991, 23.499], [0.142, 7.746, 22.39], [3.95, 7.744, 23.921], [4.455, 0.818, 18.692], [3.955, 4.242, 23.923], [8.648, 2.453, 18.208], [5.391, 7.744, 22.393], [8.245, 7.73, 19.918], [4.279, 5.994, 22.11], [9.76, 0.697, 18.509], [1.508, 7.743, 23.866], [0.146, 4.247, 22.394], [2.963, 7.664, 20.003], [1.893, 9.417, 19.773], [9.201, 0.744, 23.914], [9.528, 9.498, 22.098], [5.814, 5.834, 18.213], [3.949, 0.738, 23.917], [1.559, 2.504, 21.91], [5.362, 7.994, 16.573], [0.397, 4.128, 20.111], [2.957, 4.249, 20.1], [4.442, 7.625, 18.525], [5.396, 4.246, 22.397], [5.097, 2.308, 14.662], [1.871, 2.502, 19.797], [9.268, 7.73, 16.391], [4.282, 2.496, 22.11], [1.555, 9.495, 21.907], [9.205, 4.245, 23.917], [5.391, 0.744, 22.391], [8.438, 5.954, 18.21], [9.709, 7.767, 18.301], [1.512, 4.246, 23.872], [5.995, 9.759, 18.341], [9.529, 5.997, 22.107], [0.378, 5.956, 14.301], [0.98, 7.895, 12.415], [3.468, 9.466, 18.374], [10.231, 0.994, 16.115], [7.309, 6.369, 16.079], [9.163, 4.314, 16.188], [10.406, 6.56, 12.73], [5.981, 9.618, 16.557], [1.188, 1.968, 16.257], [3.34, 2.532, 18.269], [7.351, 10.152, 15.727], [3.313, 5.931, 18.222], [6.126, 8.091, 13.548], [0.406, 5.016, 11.697], [2.607, 1.204, 15.559], [4.662, 3.88, 12.668], [9.5, 9.476, 14.81], [10.397, 4.41, 14.992], [4.849, 0.54, 16.584], [7.652, 2.008, 15.239]]}, "structure_after_r2SCAN": {"cell_angstrom": [10.5, 10.5, 29.0], "elements": "O O Si O O Si O Si Si O O O Si O O O O O O O O O O Si O O O O O Si Si O Si Si O O O O Si O O O O Si Si O Si Si Si O O Si Si O Si O O O Si O O O Si O Si O O Si O O O Si O O Hf O O O Hf O Hf O O O O O O Hf O O Hf O O O O O Hf O Hf O Hf O Hf O Hf Hf O Hf Hf Hf O Hf O O Hf O O Hf O Hf O Hf O O O O O O O O Hf Hf O Hf O O O O Hf O Hf O O O O O O O Sr O Ge Ge Ge O O O O O O Sr Sr Ge O Sr", "tags": "10111001000001111011110001100110010111100010001010000010110100100001101012122121121112211211112112221122221222212121212211221221111211122221121211111111111111111111", "positions_angstrom": [[6.869, 7.066, 11.121], [4.267, 9.809, 8.685], [2.013, 1.321, 11.639], [9.868, 3.368, 13.543], [0.583, 2.178, 11.433], [1.011, 0.326, 6.638], [6.202, 9.382, 6.765], [7.293, 0.149, 11.882], [4.406, 6.244, 7.106], [1.91, 1.123, 5.536], [3.037, 5.492, 7.497], [6.726, 3.792, 5.077], [10.164, 8.204, 6.525], [1.182, 6.485, 9.78], [5.776, 10.029, 11.97], [1.607, 10.329, 12.286], [8.696, 3.456, 11.273], [7.624, 4.59, 7.495], [2.249, 8.909, 10.184], [6.956, 1.458, 10.944], [3.014, 2.122, 12.516], [2.587, 0.966, 10.132], [8.337, 10.475, 7.755], [10.288, 6.881, 9.066], [7.386, 8.302, 8.804], [1.811, 4.014, 9.246], [8.12, 9.476, 11.042], [5.408, 3.419, 7.359], [9.9, 5.67, 8.06], [2.119, 8.851, 11.804], [7.015, 6.743, 12.72], [10.489, 1.35, 7.343], [3.357, 1.663, 6.063], [1.794, 5.132, 10.436], [8.288, 2.269, 6.423], [1.573, 3.454, 15.308], [3.006, 5.184, 11.394], [4.533, 10.005, 14.241], [7.863, 8.064, 10.318], [9.252, 4.658, 5.573], [2.946, 2.609, 7.344], [0.332, 9.541, 5.912], [3.589, 8.47, 12.403], [2.288, 4.052, 7.672], [7.985, 3.82, 6.105], [8.599, 2.178, 9.059], [7.698, 2.69, 10.271], [4.647, 9.438, 7.144], [2.753, 10.135, 9.236], [0.233, 6.815, 5.89], [1.908, 10.267, 7.862], [6.268, 4.406, 8.348], [8.918, 1.454, 7.662], [4.84, 5.424, 5.741], [4.382, 0.942, 15.028], [10.433, 8.205, 8.139], [8.725, 6.982, 13.02], [6.555, 3.772, 9.798], [7.622, 9.087, 7.418], [9.263, 7.189, 10.271], [4.16, 0.255, 6.291], [5.475, 5.844, 8.315], [10.141, 3.351, 11.958], [4.175, 7.852, 6.897], [10.364, 5.351, 6.528], [8.543, 8.26, 6.366], [1.026, 4.237, 6.671], [4.989, 9.082, 13.006], [6.621, 5.356, 13.352], [4.233, 2.712, 5.147], [8.148, 0.567, 13.141], [5.255, 3.833, 5.762], [1.122, 2.289, 17.824], [7.159, 0.651, 23.678], [7.541, 2.399, 19.608], [7.162, 4.15, 23.688], [1.907, 0.649, 23.679], [8.946, 9.5, 18.077], [3.203, 9.391, 23.31], [0.844, 7.628, 20.018], [7.474, 5.925, 19.62], [9.929, 2.399, 21.919], [8.654, 0.677, 19.895], [0.955, 9.406, 18.057], [6.089, 0.711, 20.094], [9.6, 7.651, 23.731], [7.207, 5.897, 21.726], [4.822, 4.132, 18.546], [6.066, 4.162, 20.112], [7.204, 9.401, 21.721], [2.148, 5.894, 19.559], [0.806, 0.735, 20.004], [3.316, 0.659, 19.896], [6.061, 7.623, 19.974], [7.208, 2.407, 21.724], [0.824, 5.856, 18.028], [9.962, 4.239, 18.298], [1.955, 5.895, 21.726], [3.206, 2.395, 23.312], [7.159, 7.652, 23.68], [7.632, 9.422, 19.673], [8.595, 4.169, 19.82], [8.455, 9.397, 23.305], [4.675, 9.393, 21.919], [0.541, 0.649, 22.205], [8.456, 2.397, 23.309], [6.21, 2.492, 18.091], [8.456, 5.898, 23.311], [3.204, 5.892, 23.314], [0.541, 7.648, 22.205], [4.349, 7.645, 23.736], [4.809, 0.71, 18.524], [4.354, 4.143, 23.738], [8.996, 2.365, 18.053], [5.79, 7.645, 22.208], [8.619, 7.654, 19.739], [4.678, 5.895, 21.926], [10.102, 0.601, 18.356], [1.907, 7.644, 23.681], [0.544, 4.148, 22.209], [3.333, 7.56, 19.825], [2.253, 9.322, 19.586], [9.6, 0.645, 23.73], [9.927, 9.399, 21.913], [6.171, 5.748, 18.039], [4.348, 0.64, 23.732], [1.958, 2.405, 21.725], [5.64, 7.858, 16.385], [0.784, 4.041, 19.933], [3.34, 4.152, 19.93], [4.789, 7.511, 18.365], [5.795, 4.147, 22.213], [5.22, 2.185, 14.492], [2.25, 2.405, 19.625], [9.596, 7.664, 16.194], [4.68, 2.397, 21.925], [1.954, 9.396, 21.722], [9.603, 4.146, 23.732], [5.789, 0.645, 22.206], [8.799, 5.886, 18.046], [10.063, 7.685, 18.104], [1.911, 4.148, 23.687], [6.333, 9.633, 18.152], [9.928, 5.898, 21.922], [0.53, 5.835, 14.134], [0.907, 7.841, 12.331], [3.819, 9.363, 18.196], [10.462, 0.92, 15.96], [7.651, 6.245, 15.94], [9.412, 4.223, 16.088], [10.389, 6.454, 12.64], [6.255, 9.472, 16.38], [1.421, 1.874, 16.104], [3.707, 2.432, 18.102], [7.596, 9.999, 15.512], [3.658, 5.82, 18.039], [6.094, 7.926, 13.429], [0.323, 4.897, 11.552], [2.829, 1.048, 15.518], [4.537, 3.867, 12.777], [9.73, 9.458, 14.621], [10.616, 4.294, 14.871], [5.181, 0.447, 16.407], [7.732, 1.919, 15.248]]}, "run_times": ["melt and quench of 2 cells with the learned potential PET-MAD, 64 runs (164 atoms): 3,518 to 6,139 s each on 4 vCPUs (AMD EPYC).", "r²SCAN relaxation, 128 runs (164 atoms): 112 to 991 s each on 16 vCPUs (AMD EPYC, Intel Xeon).", "HSE06 single point, 4 runs (164 atoms): 433 to 729 s each on 16 vCPUs (AMD EPYC, Intel Xeon)."]}